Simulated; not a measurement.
{"formula": "Ti3O", "space_group": "P312", "property": "shifts of the vibrations at Γ with pressure", "method": {"name": "harmonic modes at Γ, from force constants by perturbation theory in r²SCAN, in cells with 2% less and more volume, with the shape and atoms relaxed", "program": "The DFT code, with our own scripts for the modes and their slopes", "known_error": "In our only test on a metal, Sb, the slope was nearly twice the measured one, while in 14 insulators without moments, half of 62 measured slopes, all under 10 cm⁻¹ per GPa, were met within 0.4."}, "notes": ["A Grüneisen parameter is −d ln ν/d ln V, and a slope is that times the frequency over the bulk modulus, both at zero pressure and 0 K.", "In our tests, two codes' Grüneisen parameters differed by up to 0.15 for lines above 170 cm⁻¹, and mostly by up to 0.4 for those from 90 to 150, and none under 90 was compared. For a line near 90 cm⁻¹ that pressure softens fast, they were −5.9 and −4.4.", "In our tests on 20 non-magnetic metals in r²SCAN, 1.5 times the k-points along each axis changed the highest line's Grüneisen parameter by 3% or less in 18, and by 10 and 14% in the other two.", "The k-points can move a metal's low modes far: in our tests a denser mesh raised one by half in one metal, and made a large imaginary one real in another.", "The remaining notes are on the crystal's structure and ground state.", "A real form can lie above another if it is made at high pressure or temperature. DFT can also misrank two forms, as r²SCAN puts rutile above anatase, and hcp Co above bcc."], "caution": "Some of these results are doubtful; see the notes after them.", "structure": {"cell": {"a": 5.131, "c": 14.221}, "sites": [["Ti", "6l", 0.0066, 0.3339, 0.9117], ["Ti", "6l", 0.3334, 0.0052, 0.5787], ["Ti", "6l", 0.3338, 0.0062, 0.2447], ["O", "1a", 0, 0, 0], ["O", "1c", "1/3", "2/3", 0], ["O", "2g", 0, 0, 0.3332], ["O", "2i", "2/3", "1/3", 0.3331]], "relaxed_in": "r²SCAN", "starting_structure": "a calculated one from the Materials Project"}, "values": {"highest_mode_slope_cm-1_per_GPa": 5.1, "highest_mode_gruneisen_parameter": 1.72, "least_gruneisen_parameter_of_modes_from_50_cm-1": 0.5, "modes": [{"frequency_cm-1": 97, "symmetry": "E", "allowed_in": "Raman and infrared", "gruneisen_parameter": 0.8, "slope_cm-1_per_GPa": 0.5, "kinetic_energy_and_motion": "Ti 91%"}, {"frequency_cm-1": 101, "symmetry": "E", "allowed_in": "Raman and infrared", "gruneisen_parameter": 0.7, "slope_cm-1_per_GPa": 0.4, "kinetic_energy_and_motion": "Ti 92%"}, {"frequency_cm-1": 148, "symmetry": "E", "allowed_in": "Raman and infrared", "gruneisen_parameter": 0.6, "slope_cm-1_per_GPa": 0.5, "kinetic_energy_and_motion": "Ti 99%"}, {"frequency_cm-1": 153, "symmetry": "E", "allowed_in": "Raman and infrared", "gruneisen_parameter": 0.5, "slope_cm-1_per_GPa": 0.5, "kinetic_energy_and_motion": "Ti 99%"}, {"frequency_cm-1": 170, "symmetry": "E", "allowed_in": "Raman and infrared", "gruneisen_parameter": 0.99, "slope_cm-1_per_GPa": 1.0, "kinetic_energy_and_motion": "Ti 98%"}, {"frequency_cm-1": 181, "symmetry": "A2", "allowed_in": "infrared", "gruneisen_parameter": 1.28, "slope_cm-1_per_GPa": 1.4, "kinetic_energy_and_motion": "Ti 93%"}, {"frequency_cm-1": 181, "symmetry": "A1", "allowed_in": "Raman", "gruneisen_parameter": 1.29, "slope_cm-1_per_GPa": 1.4, "kinetic_energy_and_motion": "Ti 93%"}, {"frequency_cm-1": 203, "symmetry": "E", "allowed_in": "Raman and infrared", "gruneisen_parameter": 1.06, "slope_cm-1_per_GPa": 1.3, "kinetic_energy_and_motion": "Ti 92%"}, {"frequency_cm-1": 204, "symmetry": "E", "allowed_in": "Raman and infrared", "gruneisen_parameter": 1.4, "slope_cm-1_per_GPa": 1.7, "kinetic_energy_and_motion": "Ti 99%"}, {"frequency_cm-1": 211, "symmetry": "E", "allowed_in": "Raman and infrared", "gruneisen_parameter": 1.12, "slope_cm-1_per_GPa": 1.4, "kinetic_energy_and_motion": "Ti 95%"}, {"frequency_cm-1": 214, "symmetry": "E", "allowed_in": "Raman and infrared", "gruneisen_parameter": 1.17, "slope_cm-1_per_GPa": 1.5, "kinetic_energy_and_motion": "Ti 96%"}, {"frequency_cm-1": 219, "symmetry": "E", "allowed_in": "Raman and infrared", "gruneisen_parameter": 1.41, "slope_cm-1_per_GPa": 1.9, "kinetic_energy_and_motion": "Ti 98%"}, {"frequency_cm-1": 221, "symmetry": "E", "allowed_in": "Raman and infrared", "gruneisen_parameter": 1.49, "slope_cm-1_per_GPa": 2.0, "kinetic_energy_and_motion": "Ti 98%"}, {"frequency_cm-1": 262, "symmetry": "A2", "allowed_in": "infrared", "gruneisen_parameter": 1.32, "slope_cm-1_per_GPa": 2.1, "kinetic_energy_and_motion": "Ti 98%"}, {"frequency_cm-1": 267, "symmetry": "E", "allowed_in": "Raman and infrared", "gruneisen_parameter": 1.62, "slope_cm-1_per_GPa": 2.6, "kinetic_energy_and_motion": "Ti 99%"}, {"frequency_cm-1": 270, "symmetry": "A2", "allowed_in": "infrared", "gruneisen_parameter": 1.4, "slope_cm-1_per_GPa": 2.3, "kinetic_energy_and_motion": "Ti 99%"}, {"frequency_cm-1": 271, "symmetry": "A1", "allowed_in": "Raman", "gruneisen_parameter": 1.47, "slope_cm-1_per_GPa": 2.4, "kinetic_energy_and_motion": "Ti 100%"}, {"frequency_cm-1": 278, "symmetry": "E", "allowed_in": "Raman and infrared", "gruneisen_parameter": 1.64, "slope_cm-1_per_GPa": 2.7, "kinetic_energy_and_motion": "Ti 97%"}, {"frequency_cm-1": 280, "symmetry": "A1", "allowed_in": "Raman", "gruneisen_parameter": 1.59, "slope_cm-1_per_GPa": 2.7, "kinetic_energy_and_motion": "Ti 97%"}, {"frequency_cm-1": 283, "symmetry": "E", "allowed_in": "Raman and infrared", "gruneisen_parameter": 1.36, "slope_cm-1_per_GPa": 2.3, "kinetic_energy_and_motion": "Ti 93%"}, {"frequency_cm-1": 283, "symmetry": "A2", "allowed_in": "infrared", "gruneisen_parameter": 1.41, "slope_cm-1_per_GPa": 2.4, "kinetic_energy_and_motion": "Ti 96%"}, {"frequency_cm-1": 288, "symmetry": "E", "allowed_in": "Raman and infrared", "gruneisen_parameter": 1.48, "slope_cm-1_per_GPa": 2.6, "kinetic_energy_and_motion": "Ti 94%"}, {"frequency_cm-1": 289, "symmetry": "A1", "allowed_in": "Raman", "gruneisen_parameter": 1.47, "slope_cm-1_per_GPa": 2.6, "kinetic_energy_and_motion": "Ti 97%"}, {"frequency_cm-1": 290, "symmetry": "E", "allowed_in": "Raman and infrared", "gruneisen_parameter": 1.41, "slope_cm-1_per_GPa": 2.5, "kinetic_energy_and_motion": "Ti 95%"}, {"frequency_cm-1": 291, "symmetry": "E", "allowed_in": "Raman and infrared", "gruneisen_parameter": 1.36, "slope_cm-1_per_GPa": 2.4, "kinetic_energy_and_motion": "Ti 94%"}, {"frequency_cm-1": 297, "symmetry": "A2", "allowed_in": "infrared", "gruneisen_parameter": 1.52, "slope_cm-1_per_GPa": 2.7, "kinetic_energy_and_motion": "Ti 97%"}, {"frequency_cm-1": 307, "symmetry": "A1", "allowed_in": "Raman", "gruneisen_parameter": 1.61, "slope_cm-1_per_GPa": 3.0, "kinetic_energy_and_motion": "Ti 98%"}, {"frequency_cm-1": 314, "symmetry": "A2", "allowed_in": "infrared", "gruneisen_parameter": 1.0, "slope_cm-1_per_GPa": 1.9, "kinetic_energy_and_motion": "Ti 95%"}, {"frequency_cm-1": 317, "symmetry": "A1", "allowed_in": "Raman", "gruneisen_parameter": 1.83, "slope_cm-1_per_GPa": 3.5, "kinetic_energy_and_motion": "Ti 100%"}, {"frequency_cm-1": 326, "symmetry": "A2", "allowed_in": "infrared", "gruneisen_parameter": 1.06, "slope_cm-1_per_GPa": 2.1, "kinetic_energy_and_motion": "Ti 93%"}, {"frequency_cm-1": 327, "symmetry": "A1", "allowed_in": "Raman", "gruneisen_parameter": 1.14, "slope_cm-1_per_GPa": 2.2, "kinetic_energy_and_motion": "Ti 94%"}, {"frequency_cm-1": 365, "symmetry": "A2", "allowed_in": "infrared", "gruneisen_parameter": 1.22, "slope_cm-1_per_GPa": 2.7, "kinetic_energy_and_motion": "Ti 99%"}, {"frequency_cm-1": 371, "symmetry": "A1", "allowed_in": "Raman", "gruneisen_parameter": 1.26, "slope_cm-1_per_GPa": 2.8, "kinetic_energy_and_motion": "Ti 100%"}, {"frequency_cm-1": 376, "symmetry": "A1", "allowed_in": "Raman", "gruneisen_parameter": 1.3, "slope_cm-1_per_GPa": 3.0, "kinetic_energy_and_motion": "Ti 100%"}, {"frequency_cm-1": 452, "symmetry": "E", "allowed_in": "Raman and infrared", "gruneisen_parameter": 1.74, "slope_cm-1_per_GPa": 4.7, "kinetic_energy_and_motion": "O 85%, Ti 15%; stretches Ti–O"}, {"frequency_cm-1": 453, "symmetry": "E", "allowed_in": "Raman and infrared", "gruneisen_parameter": 1.73, "slope_cm-1_per_GPa": 4.7, "kinetic_energy_and_motion": "O 85%, Ti 15%; stretches Ti–O"}, {"frequency_cm-1": 457, "symmetry": "A2", "allowed_in": "infrared", "gruneisen_parameter": 1.78, "slope_cm-1_per_GPa": 4.9, "kinetic_energy_and_motion": "O 94%; stretches Ti–O"}, {"frequency_cm-1": 457, "symmetry": "A1", "allowed_in": "Raman", "gruneisen_parameter": 1.83, "slope_cm-1_per_GPa": 5.0, "kinetic_energy_and_motion": "O 92%; stretches Ti–O"}, {"frequency_cm-1": 457, "symmetry": "E", "allowed_in": "Raman and infrared", "gruneisen_parameter": 1.71, "slope_cm-1_per_GPa": 4.7, "kinetic_energy_and_motion": "O 85%; stretches Ti–O"}, {"frequency_cm-1": 461, "symmetry": "A2", "allowed_in": "infrared", "gruneisen_parameter": 1.8, "slope_cm-1_per_GPa": 5.0, "kinetic_energy_and_motion": "O 92%; stretches Ti–O"}, {"frequency_cm-1": 466, "symmetry": "E", "allowed_in": "Raman and infrared", "gruneisen_parameter": 1.82, "slope_cm-1_per_GPa": 5.1, "kinetic_energy_and_motion": "O 88%; stretches Ti–O"}, {"frequency_cm-1": 467, "symmetry": "E", "allowed_in": "Raman and infrared", "gruneisen_parameter": 1.82, "slope_cm-1_per_GPa": 5.1, "kinetic_energy_and_motion": "O 88%; stretches Ti–O"}, {"frequency_cm-1": 470, "symmetry": "E", "allowed_in": "Raman and infrared", "gruneisen_parameter": 1.77, "slope_cm-1_per_GPa": 5.0, "kinetic_energy_and_motion": "O 88%; stretches Ti–O"}, {"frequency_cm-1": 483, "symmetry": "A2", "allowed_in": "infrared", "gruneisen_parameter": 1.74, "slope_cm-1_per_GPa": 5.1, "kinetic_energy_and_motion": "O 88%; stretches Ti–O"}, {"frequency_cm-1": 492, "symmetry": "A1", "allowed_in": "Raman", "gruneisen_parameter": 1.74, "slope_cm-1_per_GPa": 5.2, "kinetic_energy_and_motion": "O 86%; stretches Ti–O"}, {"frequency_cm-1": 494, "symmetry": "A2", "allowed_in": "infrared", "gruneisen_parameter": 1.72, "slope_cm-1_per_GPa": 5.1, "kinetic_energy_and_motion": "O 85%; stretches Ti–O"}], "bulk_modulus_GPa": 166, "percent_change_of_axes_for_1_percent_of_volume": {"a": 0.35, "c": 0.3}}, "ground_state": {"method": "r²SCAN", "program": "dft", "energy_above_hull_meV_per_atom": 10, "magnetic_order": "none"}, "notes_on_the_results": {"notes": ["If it's really a metal, free electrons largely hide the infrared lines.", "A separate calculation of its harmonic spectrum, by frozen waves, found no imaginary mode at its own wavevectors.", "The remaining notes are on the crystal's structure and ground state.", "The crystal lies 10 meV per atom above another structure of this formula, one from our own calculations in space group Cmmm."]}, "run_times": {"this_property": ["r²SCAN relaxation in a fixed cell, 5 runs (24 atoms, 324 k-points): from 31 s (1 step) to 64 s (4 steps) on 16 vCPUs (AMD EPYC), summing to 3.5 min.", "r²SCAN DFPT Γ-point phonons with their ground state, 3 runs (24 atoms, 324 k-points): 2.0 to 2.3 h each on 16 vCPUs (AMD EPYC), summing to 6.3 h.", "Together these used 102 vCPU-hours."]}}